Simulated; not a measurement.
{"formula": "MgCr2O4", "space_group": "Fd-3m", "property": "relaxed structure and ground state", "method": {"name": "r²SCAN0", "program": "dft", "in_general": "The crystal is relaxed with density functional theory in a plane-wave PAW code, using r²SCAN0, a hybrid of r²SCAN with a quarter of exact exchange, with spin. DFT starts from a learned potential's guess (PET-MAD or PET-OMat) where that lies near the starting structure, and from the starting structure too where the guess goes far. A few collinear magnetic orders are tried wherever a moment survives, and the relaxation keeps the starting symmetry unless such an order lowers it. All this is at 0 K, for perfectly ordered crystals, without zero-point energy, spin–orbit coupling, a Hubbard U or long-range dispersion forces. Here r²SCAN relaxes each crystal first and searches its magnetic orders. r²SCAN0 then relaxes it again on a coarser k-mesh, and its energy is corrected to the usual mesh by the change that r²SCAN shows between the two. In HSE06, where we tested it, that leaves an error of about 2 meV per atom in an insulator, and up to 20 in a metal. Where both functionals give a crystal no moments and a gap of over 0.15 eV, and r²SCAN shows that the coarser mesh displaces its structure, that is corrected in the same way."}, "values": {"volume_Å3_per_atom": 10.19, "density_g_per_cm3": 4.48, "formation_energy_eV_per_atom": -2.787, "band_gap_eV": 6.33, "least_direct_gap_eV": 6.33, "magnetic_order": "antiferromagnetic", "net_spin_moment_μB_per_formula_unit": 0.0, "largest_atomic_spin_moment_μB": 2.47}, "structure": {"origin_choice": 2, "cell": {"a": 8.294}, "sites": [["Mg", "8a", 0.125, 0.125, 0.125], ["Cr", "16d", 0.5, 0.5, 0.5], ["O", "32e", 0.2612, 0.2612, 0.2612]], "relaxed_in": "r²SCAN0", "starting_structure": "a measured one from the Crystallography Open Database", "before_relaxation": {"space_group": "Fd-3m", "origin_choice": 2, "cell": {"a": 8.327}, "sites": [["Mg", "8a", 0.125, 0.125, 0.125], ["Cr", "16d", 0.5, 0.5, 0.5], ["O", "32e", 0.2589, 0.2589, 0.2589]]}}, "measured": ["Measured at an unlisted temperature: a = 8.329 Å (Tarantino et al., IUCrJ, 2016; COD 1543900). The relaxed volume is 1.3% smaller. In the measured cell, the relaxed fractional coordinates put every atom within 0.01 Å of its measured place.", "The calculation began from the structure of COD 1533115 (Ehrenberg et al., Powder Diffraction 17, 230, 2002)."], "notes_on_the_results": {"notes": ["Relaxed MgCr₂O₄: space group Fd-3m, 14 atoms in the primitive cell, 10.19 Å³ per atom, 4.48 g/cm³", "Neighbours: Mg has 4 O at 1.96 Å [MgO₄ tetrahedron]. Cr has 6 O at 1.98 Å [CrO₆ octahedron, angles 85 to 95°]. O has 1 Mg at 1.96 Å and 3 Cr at 1.98 Å. The shortest Cr–Cr distance is 2.93 Å, Mg–Cr 3.44 Å and Mg–Mg 3.59 Å.", "Formation energy: −2.787 eV per atom, from hcp Mg (space group P6_3/mmc), antiferromagnetic bcc Cr (space group Im-3m) and O₂ molecules.", "Magnetism: antiferromagnetic, with no net moment. Spins are opposed in 2/3 of the Cr–Cr pairs at 2.93 Å. The spins form (210) layers 0.9 Å apart, two up and two down. The moments within atomic spheres, whose radii are about 0.4 of each atom's shortest bond and so grow with it, are Cr ±2.47 μB. r²SCAN searched the magnetic orders from six collinear starts, and its best with opposed spins was then relaxed in r²SCAN0, as were parallel spins. In r²SCAN0 it lies 21 meV per Cr below them. In r²SCAN itself, the best order with opposed spins lies 38 meV per Cr below parallel spins.", "This order strains the crystal by up to 0.3%, which is averaged out in the structure above.", "r²SCAN had relaxed the crystal to 10.33 Å³ per atom.", "Band gap (r²SCAN0): 6.33 eV, direct. That is in the zone of the magnetic cell, which is twice as large as the crystal's primitive cell and folds its bands. On this structure r²SCAN's gap is 2.80 eV, and direct."]}, "run_times": {"this_calculation": ["The learned potential PET-OMat, first guess at the structure, which DFT may not use (14 atoms): 10 s on 4 vCPUs (Intel Xeon).", "r²SCAN single point, 11 runs: from 3 s (14 atoms, 4×4×4 k-mesh, light settings) to 9 s (28 atoms, 32 k-points, spin-polarised) on 4 vCPUs (AMD EPYC), summing to 62 s.", "r²SCAN single point, 2 runs (28 atoms, 150 k-points, spin-polarised): 9 to 20 s each on 16 vCPUs (AMD EPYC).", "r²SCAN relaxation (14 atoms, 4×4×4 k-mesh, spin-polarised, 5 steps): 9 s on 4 vCPUs (AMD EPYC).", "r²SCAN relaxation (28 atoms, 36 k-points, spin-polarised, 5 steps): 12 s on 16 vCPUs (AMD EPYC).", "r²SCAN0 single point, 3 runs (spin-polarised): from 27 s (14 atoms, 4×4×4 k-mesh) to 2.2 min (28 atoms, 32 k-points) on 16 vCPUs, summing to 3.5 min.", "PBEsol+U single point, 2 runs (spin-polarised): 3 s (14 atoms, 16 k-points) and 6 s (28 atoms, 8 k-points) on 4 vCPUs (AMD EPYC).", "r²SCAN0 single point, 2 runs (spin-polarised): 68 s (14 atoms, 4×4×4 k-mesh) and 5.2 min (28 atoms, 32 k-points) on 16 vCPUs (AMD EPYC).", "r²SCAN0 relaxation, 2 runs (spin-polarised, 5 steps): 68 s (14 atoms, 4×4×4 k-mesh) and 3.1 min (28 atoms, 32 k-points) on 16 vCPUs.", "r²SCAN single point with band energies, 3 runs (28 atoms, 150 k-points, spin-polarised): from 11 s (bands at 18 k-points) to 22 s (bands at 65 k-points) on 16 vCPUs (AMD EPYC), summing to 44 s.", "Together these used 4.2 vCPU-hours."]}}